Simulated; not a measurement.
{"formula": "HfVAl", "space_group": "Cmcm", "property": "electric field gradients and quadrupole couplings", "method": {"name": "r²SCAN", "program": "dft", "known_error": "In our tests on 74 crystals, none a known magnet or with a U, 83 quadrupole couplings lay typically 10% from the measured ones, but small ones can be far off, and in four salts with nearly degenerate d orbitals Fe's Mössbauer splittings were mostly 1.6 to 3 times too large."}, "notes": ["The gradients are for atoms at rest. Vzz is the tensor's principal value of largest size. A coupling is the size of eQVzz/h, for the isotope's tabulated quadrupole moment Q (Stone, IAEA, INDC(NDS)-0833, 2021).", "Spin–orbit coupling is left out, which can move the gradients at and beside Hf. In our tests it moved some heavy elements' by next to nothing, and Bi's in Bi₂Se₃ by over half.", "The gradients are those of the magnetic state, whose order, uneven filling of the orbitals or slight distortion can give a site a gradient or an asymmetry that the structure's symmetry forbids. Where it makes a site's atoms differ, the largest is given. An NQR line leaves out the hyperfine field of that order, which would split it.", "The remaining notes are on the crystal's structure and ground state.", "r²SCAN can give a metal moments that are too large, or that the real one lacks, and can choose the wrong order."], "caution": "Some of these results are doubtful; see the notes after them.", "structure": {"cell": {"a": 3.277, "b": 13.912, "c": 4.522}, "sites": [["Hf", "4c", 0, 0.0768, 0.25], ["V", "4c", 0, 0.7384, 0.25], ["Al", "4c", 0, 0.3868, 0.25]], "relaxed_in": "r²SCAN", "starting_structure": "a calculated one from the Alexandria database"}, "values": {"sites": {"Hf": {"Vzz_1e21_V_per_m2": -10.7, "asymmetry": 0.36, "isotope": "177Hf", "quadrupole_coupling_size_MHz": 874, "highest_NQR_line_MHz": 185}, "V": {"Vzz_1e21_V_per_m2": -1.84, "asymmetry": 0.72, "isotope": "51V", "quadrupole_coupling_size_MHz": 2.31, "highest_NQR_line_MHz": 0.469}, "Al": {"Vzz_1e21_V_per_m2": -1.84, "asymmetry": 0.8, "Vzz_axis": "along c", "isotope": "27Al", "quadrupole_coupling_size_MHz": 6.51, "highest_NQR_line_MHz": 1.78}}}, "ground_state": {"method": "r²SCAN", "program": "dft", "energy_above_hull_meV_per_atom": 71, "magnetic_order": "antiferromagnetic"}, "notes_on_the_results": {"notes": ["By Löwdin's projections, Al's p orbital along the axis of Vzz holds 0.93 electrons, and the two across it 0.82 each on average. These counts move charge from anions to cations, so they compare only between sites with like neighbours, and to about 0.03 electron. In our tests an imbalance of under 0.2 electron followed the gradient poorly.", "At Hf and V, a coarser mesh of k-points may change the gradient by up to a quarter, or by 0.04 × 10²¹ V/m² where it is small.", "Where the asymmetry is near 1, Vzz's sign and axis say little.", "The remaining notes are on the crystal's structure and ground state.", "The crystal's relaxation began in space group C2/m with 6 atoms in the primitive cell, and ended within 0.03 Å of the higher symmetry of space group Cmcm.", "Another structure of this formula, one built by analogy with a form of HfMnAl, in space group Amm2, lies 36 meV per atom below the crystal."]}, "run_times": {"this_property": ["r²SCAN single point with electric field gradients, 2 runs (12 atoms, spin-polarised): 18 s (432 k-points) and 28 s (924 k-points) on 16 vCPUs (AMD EPYC).", "r²SCAN single point (12 atoms, 432 k-points, spin-polarised): 71 s on 16 vCPUs (Intel Xeon).", "Together these used 31 vCPU-minutes."]}}